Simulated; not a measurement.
{"formula": "Ti3O5", "space_group": "P2/c", "property": "altermagnetism and spin splitting", "method": {"name": "r²SCAN+U (U = 1.4 eV on Ti)", "program": "dft", "known_error": "Its classing of a given order agreed with a second analysis for all 137 antiferromagnets in our tests, so it is as sure as the calculated order and structure."}, "notes": ["These values belong to the calculated collinear order, which may well not be the real one, and another order would have others.", "The remaining notes are on the crystal's structure and ground state.", "r²SCAN+U can choose the wrong magnetic order, or give one to a crystal that really has none.", "A U can give moments to a compound with one d electron that really has none, as it does the metal SrVO₃, and VO₂, whose ions really pair."], "structure": {"cell": {"a": 7.153, "b": 5.14, "c": 10.041, "beta": 108.79}, "sites": [["Ti", "4g", 0.1577, 0.2355, 0.3833], ["Ti", "4g", 0.2519, 0.2498, 0.7544], ["Ti", "4g", 0.3424, 0.2535, 0.1193], ["O", "2e", 0, 0.9426, 0.25], ["O", "2f", 0.5, 0.5398, 0.25], ["O", "4g", 0.1231, 0.3973, 0.1758], ["O", "4g", 0.2195, 0.0819, 0.5667], ["O", "4g", 0.2851, 0.4054, 0.9464], ["O", "4g", 0.396, 0.092, 0.3345]], "relaxed_in": "r²SCAN+U (U = 1.4 eV on Ti)", "starting_structure": "a measured one from the Crystallography Open Database"}, "values": {"is_altermagnet": false, "largest_spin_moment_within_a_sphere_μB": 0.63, "best_other_order_less_best_altermagnet_meV_per_magnetic_atom": 0.0}, "ground_state": {"method": "r²SCAN+U", "program": "dft", "energy_above_hull_meV_per_atom": 0, "magnetic_order": "antiferromagnetic"}, "notes_on_the_results": {"notes": ["In the calculated order, spins are opposed in all of the Ti1–Ti1 pairs at 2.89 Å and in all of the Ti1–Ti2 pairs at 2.99 Å. An element's sites are numbered as they come in the structure. The real crystal's pattern can be another.", "It isn't an altermagnet, since an inversion takes one spin's atoms to the other's, which makes the two spins' bands the same at every k-point. Of the orders that were searched, the best altermagnet lies within 1 meV per magnetic atom of it, which is too close to rank.", "The remaining notes are on the crystal's structure and ground state.", "Against the structure on which the magnetic orders were first compared, the lowest one's relaxation shifts atoms by up to 0.05 Å."]}}